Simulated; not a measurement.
{"film": "amorphous InGaZnO₄", "defect": "one added F", "series": "Added F atoms in amorphous InGaZnO₄, from site to site", "method": "Plane-wave PAW DFT in our DFT code, at the one k-point (¼, ¼, ¼) and at the film's own fixed lattice. r²SCAN found the structures, with the middle of a smooth cutoff at 330 eV in the searches and then at 540 eV. HSE06, DD-PBE0 and HISS are single points at those structures, at 510 eV. DD-PBE0 has 1/ε∞ = 0.276 of exact exchange, by the film's calculated ε∞, and HISS is a double range-separated hybrid. An even number of electrons was relaxed without spin, and then tested for a lower magnetic state in r²SCAN, but not in the hybrids. \"HSE06, relaxed\" is no single point, but has each structure converged again in HSE06. At each charge DFT relaxed starting structures about the site. Where a first round of those gave a form of the wanted sort, with an even number of electrons, a learned potential proposed more. The lowest form of that sort was taken, which needn't be the lowest in the cell. Where hops were searched, it then settled, step by step, into any lower minimum that it reaches with its charge kept, either over less than 0.2 eV or, if that minimum is no hop away, by a way no higher than its lowest hop. The film wasn't annealed about it. Only the ion F⁻ was searched, between the film's atoms or in the place of an O that it pushes out. The first starts lay within about 3.5 Å of the chosen O, and were followed wherever they relaxed to. A formation energy has the Fermi level at the same method's conduction edge, counts F from ½F₂ at rest, and has Kumagai and Oba's correction for a charge's images. The edges are from a 2×2×2 mesh through Γ. Electrons that spread over more than a quarter of the atoms are the band's, and give no value. Atoms' charges and spins, lengths and harmonic wavenumbers are r²SCAN's, the last with all but the defect's own atoms held. A free energy adds the ideal gases, those atoms' modes and an O₂'s spin states, less the chosen O's three modes for each O of the film that those atoms include or replace, and no other change in the film's vibrations or edges. To see whether the glass itself had relaxed, each of r²SCAN's forms was undone and relaxed, which can miss a gain. A form one hop away wasn't, and may include one. It's the end of a hop that was recorded, and others may end lower. In, Ga and Zn count as bonded to O, F or N within 2.65, 2.35 and 2.5 Å, and to Cl within 0.35 more. Two anions are bonded within 2.1 Å, or 2.3 with Cl. A metal's count of O leaves out an added O₂. Its bond to O is broken or made if it passes that length by 0.15 Å on both sides. Coordinates are in Å from the middle of the defect's anions, or from the O that has most of a lone hole, as are a form's distances to the chosen site and to other forms. The film's change leaves out any atom that is added or taken out, with its bonds.", "film's_making": "The film is modelled by 8 cubic, periodic and stoichiometric cells of 168 atoms, with no surface and no hydrogen of their own. A learned potential cooled each from a melt, at 10 K/ps from 1,900 to 700 K, at no pressure. r²SCAN relaxed the cells to zero pressure, though a cube keeps a shear stress of about 1 GPa, and aged them: it put a vacancy (neutral, and +2) or a proton at each O, or a hydride beside each metal atom, relaxed, undid that and relaxed again, and kept any form that was over 0.04 eV lower with no O–O or metal–metal bond. A wider search can still find lower ones. A sputtered or ALD film isn't made so, and its structure may differ.", "known_errors": "At 30 sites of ten such defects in three compositions, r²SCAN's search was repeated with up to twice the starts and other random shakes. Of their 55 forms, 51 kept their energy within 0.05 eV. The other four differed by 0.3 to 0.5 eV (20 to 35% of r²SCAN's mean gap), two each way, so a search can miss a lower form. In cells four times as large, relaxed again in r²SCAN at the lower cutoff and with no new search, 55 formation energies moved by 0.13 eV, and 39 levels by 0.12 (root mean squares; both about 9% of that gap). Those of charged added O, of two holes and of two trapped electrons moved by up to 0.5. At the same structures, 16 r²SCAN levels differed in VASP by 0.04 eV, and 47 formation energies by 0.08 (root mean squares; 3 and 6% of that gap).", "lab_check": "No energy or level of this defect in an amorphous film was compared with a measurement, so those and their trends with composition are unchecked. In crystals, the enthalpies of making ZnF₂ and GaF₃ from their metals' oxides and F₂, with O₂ given off, were compared with measured ones, at 298 K and with r²SCAN's harmonic modes. HSE06's were 2.5% off (0.05 eV for each F; a root mean square), within our bar of 0.2 eV, r²SCAN's and DD-PBE0's 3%, and HISS's 6%. HSE06's gap of amorphous InGaZnO₄ is 21% under measured ones, and DD-PBE0's and HISS's are 8 to 9% over.", "cell": {"atoms": "In24 Ga24 Zn24 O96", "side_Å": 12.84, "film's_density_g/cm³": 5.84}, "site": "cell 5, site 96, an O that was chosen at random, apart from its cell's others", "cell's_gap_eV": {"r²SCAN": 1.36, "HSE06": 2.48, "DD-PBE0": 3.43, "HISS": 3.39, "HSE06, relaxed": 2.52}, "calculated_static_permittivity_in_the_correction": 13.1, "charges": [{"charge": "−1", "starting_structures": "45", "it_is": "a fluoride ion", "its_anions": [{"atom": "F", "its_metals_(and_how_many_O_each_has)": "Ga at 1.93 Å (3 O), Zn at 2.01 Å (3 O), Zn at 2.29 Å (4 O)", "Bader_charge_e": -0.8}], "from_the_chosen_site_Å": 4.54, "film's_change": {"furthest_move": "Ga by 0.73 Å", "move_over_0.5_Å": "1 Ga and 1 In", "bonds_broken": "1 In–O and 1 Ga–O", "bonds_made": "2 In–O"}, "atoms_within_3.5_Å_xyz": "F 0.00 0.00 0.00; Ga 1.90 0.19 -0.26; Zn -1.33 -0.27 -1.49; Zn -1.44 -0.39 1.73; O -1.54 1.57 1.54; O 2.02 -1.18 -1.49; O 1.88 1.96 -0.70; O 2.52 -0.59 1.27; O -0.17 0.64 -2.81; O -2.53 -1.42 0.46; O 0.17 -0.52 2.89; O 0.50 -2.74 0.97; O -0.92 -1.98 -2.24; Ga 1.46 -1.80 2.19; O -2.96 0.81 -1.20; In 0.57 -3.12 -1.08", "its_own_atoms'_wavenumbers_cm⁻¹": [415, 315, 192], "formation_energy_eV": {"r²SCAN": -3.49, "HSE06": -3.49, "DD-PBE0": -3.95, "HISS": -4.19, "HSE06, relaxed": -3.53}, "of_which_the_images'_correction_in_r²SCAN_eV": 0.12, "to_add_for_a_free_energy_eV": {"against": "1 bar of F₂", "100 °C": 0.33}}], "note_on_the_runs": "A run of rough relaxations has up to four, with the time of all and the steps of the longest.", "run_times": ["rough r²SCAN relaxations of a search, in our DFT code, 14 runs (168 to 169 atoms): 52 to 1,518 s each on 4 vCPUs (AMD EPYC, Intel Xeon).", "relaxations with a learned potential, and not DFT (169 atoms): 7 s on one shared H100.", "r²SCAN relaxation and single point, in our DFT code (169 atoms): 574 s on 8 vCPUs (Intel Xeon).", "single points in HSE06, DD-PBE0, HISS, with the search for lower states, in our DFT code (169 atoms): 47 s on one H100.", "HSE06 relaxation and single point, in our DFT code (169 atoms): 25 s on one H100.", "r²SCAN force constants by finite differences, in our DFT code, 2 runs (168 to 169 atoms): 181 to 192 s each on 8 vCPUs (AMD EPYC).", "the molecule F₂ in each method, with its modes, in our DFT code (2 atoms): 120 s on 8 vCPUs (AMD EPYC).", "r²SCAN relaxation and single point, in our DFT code (168 atoms): 12 s on one H200.", "single points in HSE06, DD-PBE0, HISS, with the search for lower states, in our DFT code (168 atoms): 46 s on one H200.", "HSE06 relaxation and single point, in our DFT code (168 atoms): 19 s on one H200.", "single points in r²SCAN, HSE06, DD-PBE0, HISS, with the search for lower states, in our DFT code (168 atoms): 130 s on one H100.", "single points in HSE06, with the search for lower states, in our DFT code (168 atoms): 35 s on one H200."]}